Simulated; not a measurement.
{"formula": "V3Mo2Cr", "space_group": "Cmmm", "property": "orbital make-up of the electronic states", "method": {"name": "r²SCAN, with Löwdin's projections of the states", "program": "our DFT code", "known_error": "In our tests on 61 crystals, our DFT code and VASP agreed within 0.05 eV on a centre and 1 point on a share nine times in ten, but another choice of orbitals often changes a share by 10 to 60% of itself, and typically moves a centre by 0.1 eV, or by 0.3 for an early metal's d and 0.7 for a metal's p."}, "notes": ["Our DFT code projects the states on free atoms' orbitals, made orthogonal by Löwdin's method, and our own script averages over energy, so counts and shares are approximate.", "A shell's centre is the mean energy of the middle 80% of its filled states, over all its element's atoms, and its marks are the means around their 10% and 90% points. Its count includes its share of the bonds, so a formally empty shell has one too.", "Energies are from the Fermi level, and states are counted down to −17 eV. A shell may have gaps between its marks, so its centre is a mean and needn't be a level. Weight in a distant band can pull a mark far out, and the centre too.", "Densities of states are of both spins, and are converged to about 5%, except beside narrow peaks and in dips. Those at the Fermi level are averaged over about 0.1 eV, so beside a steep edge they take in its tail.", "The rest of the states lies in shells that aren't named, such as most elements' outer s, or in no orbital, as between the atoms. Most metals' empty p shells aren't projected on, so their neighbours' counts and shares take in part of that weight.", "The remaining notes are on the crystal's structure and ground state.", "r²SCAN puts the magnetic metals Cr, Fe and Co too low in energy beside many of their compounds, so one that has been made can seem unstable, most of all where that element is among its competing phases.", "r²SCAN can give a metal moments that are too large, or that the real one lacks, and can choose the wrong order."], "structure": {"cell": {"a": 4.357, "b": 9.069, "c": 8.391}, "sites": [["V", "4k", 0, 0, 0.2573], ["V", "8n", 0, 0.3313, 0.2583], ["Mo", "2b", 0.5, 0, 0], ["Mo", "2c", 0.5, 0, 0.5], ["Mo", "4i", 0, 0.1664, 0], ["Cr", "4j", 0, 0.1674, 0.5]], "relaxed_in": "r²SCAN", "starting_structure": "a calculated one from the Alexandria database"}, "values": {"filled_shells": {"V 3d": {"electrons_per_atom": 3.9, "centre_eV": -1.49, "lower_mark_eV": -3.4, "upper_mark_eV": -0.3}, "Mo 4d": {"electrons_per_atom": 5.3, "centre_eV": -2.44, "lower_mark_eV": -4.1, "upper_mark_eV": -0.8}, "Cr 3d": {"electrons_per_atom": 5.1, "centre_eV": -1.75, "lower_mark_eV": -3.3, "upper_mark_eV": -0.5}}, "states_at_the_fermi_level_per_eV_per_atom": 0.8, "mean_states_per_eV_per_atom_in_ranges_from_the_fermi_level": {"−1.5 to 0 eV": 1.41, "−0.3 to 0 eV": 1.12, "0 to 0.3 eV": 0.65, "0 to 1.5 eV": 0.68}, "shares_at_the_fermi_level_percent": {"V 3d": 57, "Mo 4d": 17, "Cr 3d": 11, "the rest": 16}, "states_at_the_fermi_level_per_eV_per_atom_of_its_element": {"V 3d": 0.9, "Mo 4d": 0.4, "Cr 3d": 0.52}}, "ground_state": {"method": "r²SCAN", "program": "our DFT code", "energy_above_hull_meV_per_atom": 70, "magnetic_order": "antiferromagnetic"}, "notes_on_the_results": {"notes": ["Within 1.5 eV of the Fermi level the density of states, per eV and atom and averaged over about 0.1 eV, is highest (1.56) at −1.35 eV. Within 1.5 eV of the Fermi level it is lowest (0.45) at +0.50 eV."]}, "run_times": {"this_property": ["Our DFT code, r²SCAN single point with density of states (24 atoms, 9×9×9 k-mesh, 16×16×16 k-mesh for the density of states, spin-polarised): 12 min on 16 vCPUs (Intel Xeon)."]}}